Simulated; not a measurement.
{"formula": "Ag2PdO2", "space_group": "Immm", "property": "relaxed structure and ground state", "method": {"name": "PBE", "program": "dft", "in_general": "The crystal is relaxed with density functional theory in a plane-wave PAW code, using PBE, a GGA functional, with spin. DFT starts from a learned potential's guess (PET-MAD or PET-OMat) where that lies near the starting structure, and from the starting structure too where the guess goes far. A few collinear magnetic orders are tried wherever a moment survives, and the relaxation keeps the starting symmetry unless such an order lowers it. All this is at 0 K, for perfectly ordered crystals, without zero-point energy, spin–orbit coupling, a Hubbard U or long-range dispersion forces."}, "structure": {"cell": {"a": 3.044, "b": 4.567, "c": 10.261}, "sites": [["Ag", "4i", 0, 0, 0.3602], ["Pd", "2a", 0, 0, 0], ["O", "4j", 0.5, 0, 0.1353]], "relaxed_in": "PBE", "starting_structure": "a measured one from the Crystallography Open Database", "before_relaxation": {"space_group": "Immm", "cell": {"a": 3.008, "b": 4.555, "c": 9.898}, "sites": [["Ag", "4i", 0, 0, 0.3576], ["Pd", "2a", 0, 0, 0], ["O", "4j", 0.5, 0, 0.1373]]}}, "values": {"volume_Å3_per_atom": 14.26, "density_g_per_cm3": 8.25, "formation_energy_eV_per_atom": -0.189, "band_gap_eV": 0.0, "magnetic_order": "none"}, "measured": ["Measured at an unlisted temperature: a = 3.008 Å, b = 4.555 Å and c = 9.898 Å (Schreyer and Jansen, Solid State Sciences, 2001; COD 1509691). The relaxed volume is 5.2% larger. In the measured cell, the relaxed fractional coordinates put every atom within 0.03 Å of its measured place."], "notes_on_the_results": {"notes": ["Relaxed Ag₂PdO₂: space group Immm, 5 atoms in the primitive cell, 14.26 Å³ per atom, 8.25 g/cm³", "Neighbours: Ag has 4 O (2 at 2.28 and 2 at 2.76 Å, the nearest two 178° apart), 3 Ag (1 at 2.87 and 2 at 3.04 Å) and 4 Pd at 3.10 Å. Pd has 4 O at 2.06 Å, 2 Pd at 3.04 Å and 8 Ag at 3.10 Å. O has 2 Pd at 2.06 Å (95° apart) and 4 Ag (2 at 2.28 and 2 at 2.76 Å).", "The strongest bonds, judged by their lengths, form layers, but the longer bonds between those, of which the shortest is Ag–O at 2.76 Å, add up to enough for the network to count as three-dimensional.", "Formation energy: −0.189 eV per atom, from fcc Ag (space group Fm-3m), fcc Pd (space group Fm-3m) and O₂ molecules.", "Magnetism: no moments. No lower state came from starting with parallel spins.", "Band gap (PBE): none, as the valence and conduction bands overlap, by at least 0.06 eV. The density of states at the Fermi level, averaged over about 0.1 eV, is 0.05 per eV per atom."]}, "run_times": {"this_calculation": ["PBE single point, 4 runs (5 atoms): from 2 s (480 k-points, light settings) to 7 s (480 k-points, spin-polarised, light settings) on 4 vCPUs (AMD EPYC), summing to 17 s.", "PBE relaxation, 3 runs (5 atoms): from 15 s (512 k-points, 5 steps) to 34 s (1,296 k-points, 7 steps) on 4 vCPUs (AMD EPYC), summing to 72 s.", "PBE single point with band energies, 3 runs (5 atoms, 648 k-points): from 3 s (bands at 15 k-points) to 10 s (bands at 478 k-points) on 4 vCPUs (AMD EPYC), summing to 17 s.", "PBE single point with band energies (5 atoms, 648 k-points, bands at 1,762 k-points): 10 s on 16 vCPUs (AMD EPYC).", "Together these used 9.7 vCPU-minutes."]}}